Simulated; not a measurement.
{"formula": "Hf3CoCu2Al3", "space_group": "P-62m", "property": "optical response and colour of a metal", "method": {"name": "r²SCAN", "program": "dft", "known_error": "In our tests on 21 metals, its reflectance near 633 nm missed the measured one by 4 percentage points in the median, but by 19 to 28 in copper, TiN and AuAl₂, and in an earlier test by 38 in VN."}, "notes": ["The spectrum is that of independent particles, without local fields or spin–orbit coupling. The free electrons' damping isn't calculated, but taken as 0.1 eV. The transitions between bands are smeared by 0.1 eV, and their lifetimes, which would smooth peaks and dips, are left out.", "A reflectance is a flat surface's at normal incidence, and the colour is that of its mirror reflection in daylight. They and ε are means over polarisations. The film is free-standing and has that mean ε, and the sunlight is AM1.5G. The sphere is far smaller than the wavelength, and a value for a range is a mean over photon energy.", "r²SCAN puts the filled d bands of Cu too high, so any transitions from them begin too low, in a true metal by some tenths of an eV.", "The lowest plasmon is taken as the first energy at which ε₁ rises through zero with an ε₂ under 2, or under 5 if that zero is sharp. The strongest peak of energy loss can lie far higher. Over 8 eV ε₁ often grazes zero, so the plasmon can be many eV wide, and another zero could have counted. Its energy hasn't been tested against measurement."], "structure": {"cell": {"a": 6.402, "c": 4.002}, "sites": [["Hf", "3f", 0.4081, 0, 0], ["Co", "1a", 0, 0, 0], ["Cu", "2d", "1/3", "2/3", 0.5], ["Al", "3g", 0.7586, 0, 0.5]], "relaxed_in": "r²SCAN", "starting_structure": "a guess, made by putting other elements into another crystal's structure, and relaxing or resizing it with learned potentials"}, "values": {"unscreened_plasma_energy_of_free_electrons_eV": 3.0, "least_unscreened_plasma_energy_over_polarisations_eV": 2.59, "polarisation_of_plasmon_and_onset": "along c", "lowest_plasmon_eV": 16.34, "interband_onset_eV": null, "reflectance_percent": {"450 nm": 50, "550 nm": 49, "633 nm": 55, "650 nm": 56}, "permittivity_at_633_nm": {"ε1": -0.34, "ε2": 22}, "interband_ε2": {"0.5 eV": 59, "0.75 eV": 38, "1 eV": 35, "1.25 eV": 25, "1.5 eV": 22, "2 eV": 21, "3 eV": 16, "5 eV": 8.7}, "plasmonic_quality_−ε1/ε2_at_633_nm": 0.02, "colour_CIELAB": {"L*": 76, "a*": 2, "b*": 2, "C*": 3}, "sunlight_absorbed_by_an_opaque_piece_percent": 45, "daylight_through_a_10_nm_film_percent": 24, "width_of_hyperbolic_range_eV": 0.0, "absorption_of_a_small_sphere_in_water_um2_per_um3": {"400 to 700 nm": 14, "700 to 1350 nm": 5.4}, "mean_interband_ε2_from_800_to_2500_nm": 34}, "ground_state": {"method": "r²SCAN", "program": "dft", "energy_above_hull_meV_per_atom": 0, "magnetic_order": "none"}, "notes_on_the_results": {"notes": ["The free electrons' plasma energy is 3.00 eV (2.6 across c and 3.7 along c). The plasmon is given for light polarised along c, where the crystal conducts best. That polarisation's ε₁ first rises through zero at 1.29 eV, but with an ε₂ of 14 that is too damped to count as a plasmon. The lowest zero that is sharp, or has little loss, is the plasmon at 16.34 eV.", "For light polarised along c, the ε₂ of the transitions between bands is already over 1 at 0.3 eV, the lowest energy that is looked at, so no onset is given. A clear window, in which it stays under 1 just above the plasmon, is looked for only where the plasmon lies under 5 eV.", "At 633 nm, by axis, ε is −1.4 + 25i across c and 1.8 + 17i along c. Depending on the polarisation, it reflects 58% across c and 49% along c, a contrast of 9 points.", "The absorption of a small sphere of it in water has no strong, clear peak between 0.5 and 5 eV, but rises to 53 μm² per μm³ by 5 eV. The sphere's plasmon needs ε₁ near −3.5 and a small ε₂.", "From 2.64 eV to 4.42 eV, ε₁ is negative for one polarisation and positive for another, and that is the widest of several such stretches. But to count as hyperbolic it has to be larger in size than ε₂ in both, and no such range is 0.05 eV wide. Within that stretch it comes nearest at 3.71 eV, where ε is −3.1 + 10i across c and 3.1 + 9.8i along c."]}, "run_times": {"this_property": ["r²SCAN single point with independent-particle optics (9 atoms, 539 k-points, 136 bands, k·p interpolation between the k-points): 94 s on 4 vCPUs (AMD EPYC)."]}}